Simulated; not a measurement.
{"formula": "W2RuB2", "space_group": "Immm", "property": "altermagnetism and spin splitting", "method": {"name": "r²SCAN", "program": "dft", "known_error": "Its classing of a given order agreed with a second analysis for all 137 antiferromagnets in our tests, so it is as sure as the calculated order and structure."}, "notes": ["The values leave out spin–orbit coupling."], "caution": "The crystal's structure or ground state is in some doubt; see the notes after the results.", "values": {"is_altermagnet": false, "largest_spin_moment_within_a_sphere_μB": 0.25}, "structure": {"cell": {"a": 3.118, "b": 4.808, "c": 7.432}, "sites": [["W", "4i", 0, 0, 0.304], ["Ru", "2b", 0, 0.5, 0.5], ["B", "4g", 0, 0.3154, 0]], "relaxed_in": "r²SCAN", "starting_structure": "a calculated one from the Alexandria database"}, "ground_state": {"method": "r²SCAN", "program": "dft", "energy_above_hull_meV_per_atom": 18, "magnetic_order": "antiferromagnetic"}, "notes_on_the_results": {"notes": ["In the calculated order, spins are parallel out to 3.12 Å, and opposed in half of the Ru–Ru pairs at 4.69 Å and in all at 4.81 Å. The real crystal's pattern can be another.", "It isn't an altermagnet, since a translation takes one spin's atoms to the other's, which makes the two spins' bands the same at every k-point. None of the orders that were searched is one.", "The remaining notes are on the crystal's structure and ground state.", "The crystal lies 18 meV per atom above another structure of this formula, one built by analogy with a form of Mo₂RuB₂, in space group Pnnm.", "DFT often gives a metal weak moments that the real one lacks, so this one's may not be real."]}}